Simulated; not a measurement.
{"material": "amorphous Si₄₀Al₃₁Hf₂₉ oxide", "nominal_atomic_percent": {"Al": 10.9, "Hf": 10.19, "O": 64.85, "Si": 14.06}, "how_its_cells_were_made": "The learned potential PET-MAD-S 1.6 cooled 6 melts of about 100 atoms (starting temperature 4100 to 4500 K) at 89 to 98 K/ps, with its pressure corrected to DFT's, to 45% of their starting temperature, and then to 300 K in a few ps. VASP, in r²SCAN+rVV10 without spin, then relaxed each glass's atoms and volume at 0 K. Springs kept the hot anions from pairing. So fast a quench leaves more disorder than a real glass has, and the composition may really crystallise or unmix.", "cell": "Number 5 of 6. One cell's values scatter about the glass's.", "atoms_in_the_cell": {"Al": 10, "Hf": 11, "O": 65, "Si": 14}, "structure": {"method": "A learned potential's quench, last relaxed in r²SCAN+rVV10 by our DFT code.", "cubic_cell_side_angstrom": 11.117, "positions_angstrom": {"Al": [[9.15, 8.4, 2.58], [0.63, 2.26, 1.06], [7.19, 2.63, 4.07], [5.72, 2.51, 6.74], [3.74, 0.33, 3.5], [2.27, 9.65, 7.58], [8.09, 7.74, 5.39], [10.55, 4.39, 2.09], [3.85, 4.05, 7.94], [11.06, 7.23, 3.82]], "Hf": [[1.93, 4.81, 10.5], [6.81, 10.2, 3.22], [1.62, 6.62, 7.46], [6.84, 5.55, 7.68], [9.58, 0.98, 3.5], [1.24, 9.48, 1.93], [10.91, 9.69, 5.86], [10.23, 2.34, 6.09], [5.66, 10.29, 6.3], [11.09, 1.87, 9.0], [2.61, 1.12, 6.64]], "O": [[8.02, 9.99, 8.78], [9.26, 7.47, 4.12], [1.4, 10.66, 6.3], [9.32, 10.31, 11.01], [7.02, 3.17, 2.44], [3.11, 3.75, 9.45], [0.48, 8.89, 4.24], [3.22, 8.07, 7.77], [6.27, 0.85, 6.88], [6.16, 3.19, 5.27], [1.56, 10.26, 0.14], [10.91, 4.22, 5.91], [3.9, 8.1, 10.28], [9.85, 0.22, 5.43], [1.5, 6.33, 9.36], [5.08, 10.64, 4.38], [10.07, 8.51, 9.3], [9.53, 2.17, 7.88], [7.97, 3.59, 0.05], [2.95, 5.27, 7.07], [10.77, 7.98, 2.1], [5.9, 10.47, 1.48], [0.05, 5.41, 3.41], [0.99, 2.06, 7.26], [9.39, 5.64, 10.32], [8.38, 1.18, 1.39], [10.56, 11.01, 8.7], [11.1, 3.97, 9.19], [0.83, 8.55, 7.33], [5.67, 8.95, 8.28], [8.49, 4.59, 8.16], [2.31, 11.01, 8.82], [7.48, 8.19, 2.05], [3.78, 10.49, 6.83], [0.97, 6.46, 5.33], [5.08, 7.51, 1.38], [10.79, 0.18, 1.85], [10.39, 6.26, 7.96], [1.92, 3.89, 4.37], [7.23, 6.39, 6.01], [9.14, 5.31, 1.75], [10.37, 2.67, 2.32], [1.61, 1.68, 10.64], [8.88, 10.07, 3.07], [8.9, 2.65, 4.61], [5.67, 3.95, 7.83], [7.42, 0.85, 3.8], [7.9, 7.39, 8.51], [2.48, 10.4, 3.04], [3.96, 2.46, 7.1], [0.37, 1.73, 4.46], [2.94, 1.49, 4.64], [0.64, 4.09, 0.8], [6.11, 1.73, 0.28], [7.06, 6.09, 0.36], [7.01, 9.11, 5.14], [9.35, 8.35, 6.62], [2.48, 8.03, 1.49], [10.32, 1.72, 10.94], [5.28, 6.46, 8.64], [3.96, 0.3, 10.92], [1.89, 2.11, 2.28], [4.47, 1.3, 2.28], [3.27, 5.8, 0.41], [6.76, 8.5, 10.65]], "Si": [[9.85, 4.96, 8.92], [4.46, 7.82, 8.8], [1.74, 2.35, 3.83], [3.63, 7.34, 0.63], [7.08, 8.72, 9.12], [0.75, 4.91, 4.84], [9.69, 0.53, 0.69], [6.58, 7.55, 0.85], [7.32, 2.47, 1.05], [9.56, 10.04, 9.43], [8.37, 5.14, 0.37], [5.07, 0.66, 0.94], [2.41, 0.24, 10.44], [9.53, 7.63, 8.08]]}}, "density": {"method": "The volume that VASP's r²SCAN+rVV10 gave after the learned potential's quench.", "known_error": "It was 4% from the measured density (root mean square) in 45 oxide glasses and dense films.", "g_per_cm3": 4.43}, "thermal_conductivity": {"method": "Calculated by the harmonic theory of Allen and Feldman, in r²SCAN+rVV10 without spin, by our plane-wave PAW DFT code. That relaxed the cell's atoms again at its volume, to 0.003 eV/Å, and found its force constants by perturbation theory, at 500 eV and Γ. They were interpolated to 4×4×4 wavevectors, with the long-ranged forces of the Born charges. A mode's diffusivity sums its couplings to the others by the heat flux, and we gave that sum's delta function a Gaussian's standard deviation of 1.4 meV, which is four spacings of the lower half of the modes. The modes have Bose–Einstein statistics, and the structure is frozen at every temperature. Anharmonicity, the long free paths of sound waves, any electrons' heat and a film's interfaces are left out.", "known_error": "It usually reads low, and it failed its check on films. For about 55 bulk oxide glasses at room temperature, it gave a median 0.8 of the measured value, and 0.65 to 1.1 for eight in ten. About a quarter of those were measured as diffusivities, which we multiplied by our own heat capacities. For 19 oxide and nitride films the median was 0.8 too, but that range was 0.5 to 1.6, and it predicted the changes between one laboratory's films no better than assuming none. In–Zn and In–Ga–Zn oxides read 0.45 to 0.75, and no oxide of Hf or Zr could be checked. Other temperatures are nearly unchecked, and the cold values can be much lower still, as Si₃N₄'s was at 100 K.", "at_300_k_w_per_m_k": 0.639, "along_x_y_and_z_at_300_k_w_per_m_k": [0.662, 0.684, 0.571], "by_temperature_w_per_m_k": {"100 K": 0.305, "150 K": 0.429, "200 K": 0.52, "250 K": 0.588, "300 K": 0.639, "400 K": 0.709, "500 K": 0.751, "600 K": 0.779}}, "dielectric_response": {"method": "Perturbation theory in r²SCAN+rVV10 by our DFT code, on a shifted 2×2×2 mesh, with the ions' part from the harmonic modes at Γ. One soft mode can dominate that part in a cell.", "known_error": "These weren't themselves checked against measurements. In 356 oxide cells both constants were a median 2% above those of a method in VASP, whose static constant erred by about 25% against measured oxides. That one was 1.6 to 1.8 times too high for five of nine films with much La or Zr, and only 0.4 to 0.6 of the four highest measured constants, those of Nb₂O₅, SrTa₂O₆, LaLuO₃ and a bismuth borate.", "electronic_dielectric_constant": 2.78, "static_dielectric_constant": 7.28, "mean_born_charges_e": {"Al": 2.79, "Hf": 4.36, "O": -1.88, "Si": 3.3}}, "run_times": ["r²SCAN+rVV10 relaxation, perturbation theory with a field and Allen–Feldman sums in our DFT code (100 atoms): 557 s on 16 vCPUs (AMD EPYC)."]}